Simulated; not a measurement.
{"material": "Pm-3m ZrIr₃(110) on P6₃/mcm Zr₅Si₃(10-10)", "family": "joints between two conductors", "design": {"substrate": "Zr5Si3", "film": "ZrIr3", "fit": 1}, "method": "One abrupt interface between two stoichiometric slabs in vacuum, at 0 K, with the film strained to the substrate. Indices are on the axes of each space group's standard setting. Each crystal was relaxed beforehand in r²SCAN+rVV10 in VASP. The learned potential PET-MAD ranked its faces and endings, and with D3 chose the arrangement, and but for magnetic metals and some other magnets set the film's thinning and inner displacements and each slab's far face, which DFT holds as they are. r²SCAN+rVV10 in our DFT code (PAW, 480 eV, dipole correction) relaxed up to 6 Å on each side of the interface, and the same atoms of each slab alone, for up to three pairs of endings. The values are those of the pair with the highest work of separation less the cost of its two cuts, which is the potential's less what the bare slabs gain in DFT.", "check_against_measurements": {"summary": "The works were compared with published values for 30 pairs. The 6 pairs of solid elements, whose values rest on estimated surface energies, were 0.27 J/m² off (root mean square), but the 24 of a metal on a carbide, nitride or boride, mostly measured as liquid drops and then raised by 28% (the median by which the solid metals' calculated surface energies exceed their liquids' measured surface tensions), were 1.3 J/m² too high on average, and their differences hardly beat predicting none (1.15 against 1.26 J/m²). The work functions of 41 faces, nearly all of elements, were 0.31 eV off, and 0.11 eV too low on average. Works between other compounds, and the distance, are unchecked. About a fifth of the library was added after this comparison: most of its magnets, ordered alloys and semimetals, every crystal of over 24 atoms, and those with Pr, Nd or a noble gas.", "properties": {"work of separation": {"bar": "missed, with an error in a change of 1.18 J/m², against a bar of 0.45 and 1.44 for predicting no change", "least_change_taken_as_resolved": "1.45 J/m²"}, "contact potential": {"bar": "missed, with an error in a change of 0.41 eV, against a bar of 0.30 and 0.82 for predicting no change", "least_change_taken_as_resolved": "0.45 eV"}}}, "warnings": ["Nothing tests how far the two crystals would react in time, or whether this interface could be grown. Other faces, endings or oxygen contents can give very different values."], "substrate": {"formula": "Zr5Si3", "space_group": "P6_3/mcm", "lattice_lengths_A": [7.985, 7.985, 5.552], "face": "(10-10)", "cells_in_the_ending": 1, "outer_planes_before_relaxing": "Zr₂Si₂, Zr₂ at 1.8 Å, Zr₂ at 2.3 Å, Si₂ at 2.7 Å", "on_the_relaxed_bare_face": "each element's outermost atom lies at a depth of 0.0 Å for Si and 0.0 Å for Zr", "bare_work_function_eV": 3.73}, "film": {"formula": "ZrIr3", "space_group": "Pm-3m", "lattice_lengths_A": [3.943, 3.943, 3.943], "face": "(110)", "cells_in_the_ending": 1, "outer_planes_before_relaxing": "Ir₂, ZrIr at 1.4 Å, Ir₂ at 2.8 Å", "on_the_relaxed_bare_face": "each element's outermost atom lies at a depth of 0.0 Å for Ir and 1.2 Å for Zr", "note": "The lattice lengths are the unstrained crystal's, and the bare levels the strained film's.", "bare_work_function_eV": 4.76}, "fit": "2 cells of ZrIr₃(110) on 1 of Zr₅Si₃(10-10), with [1-10] along [0001], in 44.3 Å² and 72 atoms; the film is strained by +1.3% and −0.4% in the plane and −0.1% along its normal", "values": {"work_of_separation_J_per_m2": 5.98, "shortest_distance_across_A": 2.32, "contact_potential_eV": 1.02}, "standard_errors": {}, "definitions": {"work_of_separation_J_per_m2": "The energy to part the interface into two relaxed slabs, with the film still strained.", "shortest_distance_across_A": "The shortest distance between an atom of the substrate and one of the film.", "contact_potential_eV": "The film's work function less the substrate's, on the bare faces that join."}, "search": ["the learned potential PET-MAD, with D3's dispersion, relaxed 48 placings of 6 pairs of endings, and has a work of separation of 6.10 J/m² for this one", "Zr₅Si₃ ends, before relaxing and in one cell of its face, in Zr₂Si₂, Zr₂ at 1.8 Å, Zr₂ at 2.3 Å, Si₂ at 2.7 Å", "ZrIr₃ ends, before relaxing and in one cell of its face, in Ir₂, ZrIr at 1.4 Å, Ir₂ at 2.8 Å"], "other_endings": ["in the same DFT with Zr₅Si₃ ending in Zr₂, Zr₂ at 0.5 Å, Si₂ at 0.9 Å, Si₂ at 2.5 Å, which ranks 0.35 J/m² behind: contact potential +1.18 eV and work of separation 5.61 J/m², with a bare work function of 3.58 eV for Zr₅Si₃ and Ir–Zr nearest across (its joined cell's furthest atom, of Zr, moved 0.43 Å)", "in the same DFT with Zr₅Si₃ ending in Si₂, Zr₂ at 0.4 Å, Zr₂ at 0.9 Å, Zr₂Si₂ at 2.7 Å, which ranks 0.72 J/m² behind: contact potential +0.32 eV and work of separation 5.20 J/m², with a bare work function of 4.43 eV for Zr₅Si₃ and Ir–Si nearest across (its joined cell's furthest atom, of Zr, moved 0.34 Å)"], "bonding": "shortest distance across 2.32 Å (Ir–Si, the film's atom first); contacts within 1.17 times their covalent radii and 0.7 Å of both atoms' shortest: Ir–Si 15.8 per nm² at 2.32–2.62 Å, Ir–Zr 20.3 per nm² at 2.69–2.91 Å, Zr–Si 2.3 per nm² at 3.02 Å, Zr–Zr 2.3 per nm² at 3.09 Å", "structure": {"cell_A": [[5.552, 0.0, 0.0], [0.0, 7.985, 0.0], [0.0, 0.0, 40.32]], "symbols": "Zr Zr Zr Zr Si Si Si Si Zr Zr Zr Zr Zr Zr Si Si Zr Zr Zr Zr Si Si Si Si Zr Zr Zr Zr Zr Zr Si Si Zr Ir Ir Ir Zr Ir Ir Ir Zr Ir Ir Ir Zr Ir Ir Ir Zr Ir Ir Ir Zr Ir Ir Ir Zr Ir Ir Ir Zr Ir Ir Ir Zr Ir Ir Ir Zr Ir Ir Ir", "substrate_atoms": 32, "positions_from_the_learned_potential_A": [[4.16, 2.93, 7.32], [1.39, 5.06, 7.32], [0.0, 0.0, 7.76], [2.77, 0.0, 7.75], [1.39, 2.45, 8.03], [4.17, 5.54, 8.03], [4.16, 1.53, 9.68], [1.39, 6.46, 9.68], [0.0, 3.99, 10.02], [2.78, 3.99, 10.02], [1.39, 1.02, 10.6], [4.16, 6.96, 10.6], [4.16, 2.03, 12.34], [1.39, 5.96, 12.34], [4.16, 4.88, 12.34], [1.39, 3.11, 12.34], [4.16, 6.97, 14.09], [1.39, 1.01, 14.09], [0.0, 3.98, 14.62], [2.78, 3.98, 14.63], [1.39, 6.43, 15.05], [4.17, 1.56, 15.08], [4.17, 5.57, 16.44], [1.39, 2.4, 16.53], [0.02, 7.98, 17.0], [2.77, 7.98, 16.99], [1.39, 4.92, 17.46], [4.16, 3.14, 17.58], [4.16, 6.09, 19.04], [1.39, 2.11, 19.27], [4.16, 1.04, 19.1], [1.39, 6.37, 19.6], [4.16, 2.12, 33.0], [1.39, 2.12, 32.91], [5.55, 4.12, 31.74], [2.78, 4.12, 31.74], [1.39, 2.12, 30.26], [4.16, 2.12, 30.33], [2.78, 4.12, 28.91], [5.54, 4.12, 28.91], [4.16, 2.12, 27.52], [1.39, 2.12, 27.52], [5.55, 4.12, 26.12], [2.78, 4.12, 26.13], [1.38, 2.1, 24.77], [4.16, 2.11, 24.69], [2.76, 4.09, 23.34], [0.01, 4.09, 23.34], [4.16, 2.25, 21.84], [1.39, 2.15, 21.97], [0.05, 4.24, 20.35], [2.72, 4.24, 20.35], [4.16, 6.11, 33.0], [1.39, 6.11, 32.91], [5.55, 0.12, 31.74], [2.78, 0.12, 31.74], [1.39, 6.12, 30.26], [4.16, 6.11, 30.33], [2.78, 0.12, 28.91], [5.54, 0.12, 28.91], [4.16, 6.11, 27.52], [1.39, 6.12, 27.52], [5.55, 0.13, 26.12], [2.78, 0.12, 26.13], [1.38, 6.14, 24.75], [4.16, 6.12, 24.76], [2.79, 0.15, 23.34], [5.54, 0.15, 23.34], [4.16, 6.07, 22.12], [1.39, 6.05, 21.99], [0.05, 0.06, 20.65], [2.72, 0.06, 20.65]], "relaxed_positions_A": [[4.16, 2.93, 7.32], [1.39, 5.06, 7.32], [0.0, 0.0, 7.76], [2.77, 0.0, 7.75], [1.39, 2.45, 8.03], [4.17, 5.54, 8.03], [4.16, 1.53, 9.68], [1.39, 6.46, 9.68], [0.0, 3.99, 10.02], [2.78, 3.99, 10.02], [1.39, 1.02, 10.6], [4.16, 6.96, 10.6], [4.16, 2.03, 12.34], [1.39, 5.96, 12.34], [4.16, 4.88, 12.34], [1.39, 3.11, 12.34], [4.16, 6.97, 14.09], [1.39, 1.01, 14.09], [0.0, 3.98, 14.63], [2.77, 3.98, 14.63], [1.39, 6.43, 15.04], [4.16, 1.55, 15.06], [4.16, 5.57, 16.47], [1.39, 2.4, 16.55], [0.0, 7.98, 17.02], [2.77, 7.98, 17.02], [1.39, 4.94, 17.44], [4.16, 3.1, 17.55], [4.16, 6.08, 19.07], [1.39, 2.12, 19.3], [4.16, 1.02, 19.13], [1.39, 6.32, 19.63], [4.16, 2.1, 33.04], [1.39, 2.1, 32.95], [5.55, 4.09, 31.78], [2.78, 4.09, 31.78], [1.39, 2.1, 30.3], [4.17, 2.1, 30.37], [2.79, 4.1, 28.94], [5.54, 4.1, 28.94], [4.16, 2.1, 27.56], [1.39, 2.1, 27.56], [5.55, 4.1, 26.16], [2.78, 4.1, 26.16], [1.39, 2.1, 24.8], [4.16, 2.1, 24.75], [2.77, 4.08, 23.38], [0.01, 4.08, 23.38], [4.16, 2.19, 21.91], [1.39, 2.12, 21.99], [0.04, 4.22, 20.42], [2.74, 4.22, 20.42], [4.16, 6.09, 33.04], [1.39, 6.09, 32.95], [5.55, 0.1, 31.78], [2.78, 0.1, 31.78], [1.39, 6.09, 30.3], [4.17, 6.09, 30.37], [2.79, 0.1, 28.94], [5.54, 0.1, 28.94], [4.16, 6.09, 27.56], [1.39, 6.09, 27.56], [5.55, 0.1, 26.16], [2.78, 0.1, 26.16], [1.39, 6.1, 24.79], [4.16, 6.1, 24.81], [2.79, 0.12, 23.38], [5.54, 0.12, 23.38], [4.16, 6.06, 22.17], [1.39, 6.02, 22.02], [0.06, 0.05, 20.67], [2.72, 0.05, 20.67]], "largest_force_eV_per_A": 0.015}, "run_times": ["structure search with the learned potential PET-MAD and D3 (72 atoms): 235 s on 16 vCPUs (AMD EPYC).", "r²SCAN+rVV10 relaxation of a slab in our DFT code, 7 runs (32 to 72 atoms): 23 to 296 s each on 16 vCPUs (AMD EPYC, Intel Xeon).", "r²SCAN+rVV10 single point of a slab in our DFT code, 7 runs (32 to 72 atoms): 19 to 180 s each on 16 vCPUs (AMD EPYC, Intel Xeon)."]}